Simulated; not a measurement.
{"formula": "Cd2ZrF8·6H2O", "space_group": "C2/c", "property": "Bader charges", "method": {"name": "r²SCAN+rVV10, with Bader's analysis of the density", "program": "our DFT code", "known_error": "In our tests on over 100 crystals, our DFT code's and VASP's mean charges of an element differed by 0.01 e in the median, and by about 0.3 e at most, in perchlorates, where our DFT code's match a calculation with all the electrons."}, "notes": ["A Bader charge is not an oxidation state: in a salt it's usually smaller, and in an alloy it also counts how the atoms share the space.", "Our own script averages the atoms' charges, and gives any maximum of the density on a bond between two like atoms of a non-metal or metalloid to those atoms.", "The remaining notes are on the crystal's structure and ground state.", "The gap in r²SCAN+rVV10 is typically 20 to 30% too narrow, by our tests."], "structure": {"cell": {"a": 11.388, "b": 8.15, "c": 12.602, "beta": 111.48}, "sites": [["Cd", "8f", 0.1767, 0.1189, 0.213], ["Zr", "4e", 0, 0.7644, 0.25], ["O", "8f", 0.0316, 0.3094, 0.1004], ["O", "8f", 0.1886, 0.2278, 0.3759], ["O", "8f", 0.2019, 0.0232, 0.0545], ["H", "8f", 0.0468, 0.3178, 0.0285], ["H", "8f", 0.0556, 0.4157, 0.1398], ["H", "8f", 0.1098, 0.2459, 0.3894], ["H", "8f", 0.1325, 0.0307, 0.98], ["H", "8f", 0.2253, 0.4169, 0.9507], ["H", "8f", 0.2366, 0.33, 0.4015], ["F", "8f", 0.0092, 0.0311, 0.8567], ["F", "8f", 0.0905, 0.3191, 0.9182], ["F", "8f", 0.1096, 0.4318, 0.7275], ["F", "8f", 0.1876, 0.1479, 0.7868]], "relaxed_in": "r²SCAN+rVV10", "starting_structure": "a calculated one from the Materials Project"}, "values": {"mean_charges_e": {"Cd": 1.48, "Zr": 2.89, "O": -1.25, "H": 0.65, "F": -0.77}, "mean_basin_volumes_Å3": {"Cd": 13.9, "Zr": 9.3, "O": 16.9, "H": 1.6, "F": 13.9}}, "ground_state": {"method": "r²SCAN+rVV10", "program": "our DFT code", "energy_above_hull_meV_per_atom": 0, "magnetic_order": "none"}, "run_times": {"this_property": ["Our DFT code, r²SCAN+rVV10 single point with Bader charges (58 atoms, 72 k-points): 35 s on 16 vCPUs (AMD EPYC)."]}}